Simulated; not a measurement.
{"formula": "AgC6F5", "space_group": "Cmcm", "property": "self-trapping of a carrier as a small polaron", "of": {"carrier": "hole"}, "method": {"name": "r²SCAN+rVV10 supercell at one k-point, searched from several distortions in PBEsol, with the carrier's self-interaction avoided by taking its energy from an orbital of the distorted, neutral cell and its forces from a run with a twentieth of it, and corrected for the cell's size", "program": "VASP 6.6.1, with our DFT code for the permittivities, and pydefect 0.10.1 for the correction", "known_error": "In 34 cases in oxides and halides, of which only three were free holes, it agreed with measurement on whether a carrier traps itself."}, "notes": ["Only a few of the crystal's bonds and sites were distorted, so a trap elsewhere isn't ruled out.", "The remaining notes are on the crystal's structure and ground state.", "r²SCAN+rVV10 puts Cu's and Ag's filled d levels too high, so such a compound's gap is typically 1 to 2 eV too narrow, and can close."], "structure": {"cell": {"a": 9.677, "b": 11.279, "c": 5.517}, "sites": [["Ag", "4a", 0, 0, 0], ["C", "4c", 0, 0.1503, 0.25], ["C", "4c", 0, 0.4008, 0.25], ["C", "8g", 0.1216, 0.2168, 0.25], ["C", "8g", 0.1239, 0.3393, 0.25], ["F", "4c", 0, 0.5186, 0.25], ["F", "8g", 0.2429, 0.3996, 0.25], ["F", "8g", 0.245, 0.1619, 0.25]], "relaxed_in": "r²SCAN+rVV10", "starting_structure": "a measured one from the Crystallography Open Database"}, "values": {"trapping_energy_eV": 0.0}, "ground_state": {"method": "r²SCAN+rVV10", "program": "our DFT code", "energy_above_hull_meV_per_atom": 391, "magnetic_order": "none"}, "notes_on_the_results": {"notes": ["The supercell has 96 atoms, and its images lie 11.0 Å apart. In that cell, at one mean-value k-point, away from Γ, VASP relaxed five starting distortions with PBEsol, in which none bound the hole, and then the likeliest of them with r²SCAN+rVV10. In r²SCAN+rVV10, at that k-point, the undistorted cell's highest filled orbital is 43% on Ag, 43% on C and 14% on F, counting only what lies within spheres about the atoms.", "No self-trapped hole was found. Held on and around one C (one with 2 C and 1 F neighbours), it costs 0.27 eV more than a free hole at the valence-band top, and is on the verge of spreading out. So the trapping energy is given as 0. A large polaron, wider than the cell, isn't ruled out.", "A starting distortion around a single atom was calculated for Ag and C, and for no other element. A lower state may have been missed, since the starting structures covered none of the three sites of F."]}, "run_times": {"this_property": ["Our DFT code, r²SCAN single point, 2 runs (24 atoms): 12 s (32 k-points) and 21 s (128 k-points) on 4 vCPUs (AMD EPYC).", "Our DFT code, r²SCAN single point with band energies (24 atoms, 32 k-points, bands at 56 k-points): 11 s on 16 vCPUs (AMD EPYC).", "Our DFT code, r²SCAN single point with band energies, 2 runs (24 atoms, 32 k-points): 14 s (bands at 15 k-points) and 16 s (bands at 21 k-points) on 4 vCPUs (AMD EPYC).", "Our DFT code, r²SCAN DFPT Γ-point phonons, permittivity and Born charges with their ground state (24 atoms, 32 k-points, further k-points of its own for the field's response): 47 s on 16 vCPUs (AMD EPYC).", "pydefect, finite-size charge corrections: 5 s on 4 vCPUs (AMD EPYC)."]}}